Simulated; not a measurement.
{"formula": "SrTiF6", "space_group": "R-3", "property": "large polarons", "method": {"name": "r²SCAN, by Fröhlich's model and Feynman's solution of it, from the band masses, the Born charges and the vibrations at Γ", "program": "dft", "known_error": "In our tests on six simple semiconductors and halides, the electrons' coupling lay within 20% of the value that follows from measurements in five (listed by Devreese, arXiv:cond-mat/0004497) and was half of it in CuCl (whose measured phonon we took from memory), and holes, edges of d or f bands and compounds of Pb, Bi or Po weren't tested."}, "notes": ["Masses are in electron masses, at the polar phonons' energy from each band edge, and α is the Fröhlich coupling. The model leaves out short-range forces, which can trap a carrier whatever its α.", "Here k is in the reciprocal vectors of the cell that is given.", "The remaining notes are on the crystal's structure and ground state.", "The gap of a halide in r²SCAN is typically 25 to 35% too narrow, by our tests."], "values": {"electron_frohlich_coupling": 17.2, "electron_polaron_binding_meV": null, "electron_polaron_mass_m_e": null, "hole_frohlich_coupling": 20.3, "hole_polaron_binding_meV": null, "hole_polaron_mass_m_e": null, "mean_longitudinal_polar_phonon_meV": 50}, "structure": {"cell": {"a": 5.594, "c": 15.029}, "sites": [["Sr", "3a", 0, 0, 0], ["Ti", "3b", 0, 0, 0.5], ["F", "18f", 0.0492, 0.4074, 0.2389]], "relaxed_in": "r²SCAN", "starting_structure": "a guess, made by putting other elements into another crystal's structure, and relaxing or resizing it with learned potentials"}, "ground_state": {"method": "r²SCAN", "program": "dft", "energy_above_hull_meV_per_atom": 13, "magnetic_order": "none"}, "notes_on_the_results": {"notes": ["ε∞ is 2.13 and ε₀ is 6.35, and 1/ε∞ − 1/ε₀, as a mean over directions, is 0.312. The longitudinal polar modes that screen most lie between 21 and 85 meV. One mean stands for them only roughly.", "Electrons, at the zone-boundary point k = (0, 0.5, 1): the conductivity mass is 14, and α uses ⟨√m⟩² = 10. Summed over the polar modes, α is 17.18, and with a mean phonon of 50 meV the length √(ħ/2mω) is 2.7 Å. The polaron is bound by 1710 meV, and its mass is 25000. With the band's anisotropy, the coupling adds to the polaron's mass, to first order, as α = 19.96 would in a round band. By direction and band, the masses run from about 5.3 to 38 or more, so one mass stands for them only roughly. The polaron's binding and mass count as no value, since so strongly coupled a carrier may well trap itself and hop, which a large polaron's model doesn't describe. Many carriers would lie further from the edge than the band was followed, so the conductivity mass and the polaron's mass are rough.", "Holes, at the zone-boundary point k = (0.5, 0, 0.5): the conductivity mass is 19, and α uses ⟨√m⟩² = 14. Summed over the polar modes, α is 20.29, and with a mean phonon of 50 meV the length √(ħ/2mω) is 2.3 Å. The polaron is bound by 2330 meV, and its mass is 62000. By direction and band, the masses run from about 6.3 to 24 or more, so one mass stands for them only roughly. The polaron's binding and mass count as no value, since so strongly coupled a carrier may well trap itself and hop, which a large polaron's model doesn't describe. Many carriers would lie further from the edge than the band was followed, so the conductivity mass and the polaron's mass are rough.", "Each band within 0.12 eV of an edge is calculated out to 0.4 Å⁻¹ from it, and interpolated smoothly between the calculated directions. The conductivity mass is from the carriers' mean squared speed in those bands, by Boltzmann's weights. Their kT is set to two fifths of the phonons' energy, so that a parabolic band's current would be carried at that energy.", "For the coupling and the range of masses, a band is taken as a parabola in each direction, which understates α and the polaron's mass where it flattens further out. Where it doesn't reach the phonons' energy, the parabola is fitted where it comes nearest to that, and is rough. In the coupling, a split-off band counts by its Boltzmann factor at 300 K, or is left out if it's over 0.04 eV away and flat in some direction. A polaron's mass is the conductivity mass times the factor that Feynman's whole solution gives for the ellipsoid that best fits its band.", "The remaining notes are on the crystal's structure and ground state.", "The crystal lies 13 meV per atom above another structure of this formula, one built by analogy with a form of BaTiF₆, in space group R-3m."]}, "run_times": {"this_property": ["r²SCAN DFPT Γ-point phonons, permittivity and Born charges with their ground state (8 atoms, 4×4×4 k-mesh, further k-points of its own for the field's response): 13 s on 16 vCPUs (Intel Xeon).", "r²SCAN single point with band energies, 2 runs (8 atoms, 4×4×4 k-mesh, bands at 189 k-points): 11 s each on 4 vCPUs (Intel Xeon).", "Together these used 4.9 vCPU-minutes."]}}